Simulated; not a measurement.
{"formula": "AgSbSe2", "space_group": "R-3m", "property": "orbital make-up of the electronic states", "method": {"name": "r²SCAN, with Löwdin's projections of the states", "program": "our DFT code", "known_error": "In our tests on 61 crystals, our DFT code and VASP agreed within 0.05 eV on a centre and 1 point on a share nine times in ten, but another choice of orbitals often changes a share by 10 to 60% of itself, and typically moves a centre by 0.1 eV, or by 0.3 for an early metal's d and 0.7 for a metal's p."}, "notes": ["Our DFT code projects the states on free atoms' orbitals, made orthogonal by Löwdin's method, and our own script averages over energy, so counts and shares are approximate.", "A shell's centre is the mean energy of the middle 80% of its filled states, over all its element's atoms, and its marks are the means around their 10% and 90% points. Its count includes its share of the bonds, so a formally empty shell has one too.", "Energies are from the Fermi level, and states are counted down to −12 eV, or −17 for Sb 5s, Sb 5p and Se 4p. A shell may have gaps between its marks, so its centre is a mean and needn't be a level. Weight in a distant band can pull a mark far out, and the centre too.", "Densities of states are of both spins, and are converged to about 5%, except beside narrow peaks and in dips. Those at the Fermi level are averaged over about 0.1 eV, so beside a steep edge they take in its tail.", "The rest of the states lies in shells that aren't named, such as most elements' outer s, or in no orbital, as between the atoms. Most metals' empty p shells aren't projected on, so their neighbours' counts and shares take in part of that weight.", "These states are calculated without spin–orbit coupling, which would split Sb 5p and Se 4p.", "The remaining notes are on the crystal's structure and ground state.", "r²SCAN puts Cu's and Ag's filled d levels too high, so such a compound's gap is typically 0.6 to 1.1 eV too narrow, and can close."], "caution": "The crystal's structure or ground state is in some doubt; see the notes after the results.", "values": {"filled_shells": {"Ag 4d": {"electrons_per_atom": 9.9, "centre_eV": -4.1, "lower_mark_eV": -5.1, "upper_mark_eV": -2.7}, "Sb 5s": {"electrons_per_atom": 1.9, "centre_eV": -8.91, "lower_mark_eV": -12.6, "upper_mark_eV": -1.9}, "Sb 5p": {"electrons_per_atom": 2.4, "centre_eV": null, "lower_mark_eV": null, "upper_mark_eV": -2.0}, "Se 4p": {"electrons_per_atom": 4.6, "centre_eV": -3.48, "lower_mark_eV": -6.3, "upper_mark_eV": -1.2}}, "states_at_the_fermi_level_per_eV_per_atom": 0.009, "mean_states_per_eV_per_atom_in_ranges_from_the_fermi_level": {"−1.5 to 0 eV": 0.35, "−0.3 to 0 eV": 0.11, "0 to 0.3 eV": 0.012, "0 to 1.5 eV": 0.32}, "shares_at_the_fermi_level_percent": {"Se 4p": 63, "Sb 5s": 12, "Ag 4d": 11, "Sb 5p": 8, "the rest": 5}, "states_at_the_fermi_level_per_eV_per_atom_of_its_element": {"Ag 4d": 0.004, "Sb 5s": 0.004, "Sb 5p": 0.003, "Se 4p": 0.011}}, "structure": {"cell": {"a": 4.098, "c": 19.677}, "sites": [["Ag", "3a", 0, 0, 0], ["Sb", "3b", 0, 0, 0.5], ["Se", "6c", 0, 0, 0.2517]], "relaxed_in": "r²SCAN", "starting_structure": "a calculated one from the Materials Project"}, "ground_state": {"method": "r²SCAN", "program": "our DFT code", "energy_above_hull_meV_per_atom": 31, "magnetic_order": "none"}, "notes_on_the_results": {"notes": ["Part of Sb 5p lies far down, among the s bands, which pull its lower mark down to −11.3 eV, and can pull its centre too, which comes out at −4.69 eV, so neither is given as a value.", "Within 1.5 eV of the Fermi level the density of states, per eV and atom and averaged over about 0.1 eV, is highest (0.69) at +1.25 eV. Within 1.5 eV of the Fermi level it is lowest (0.003) at +0.05 eV.", "The remaining notes are on the crystal's structure and ground state.", "The crystal lies 31 meV per atom above another structure of this formula, one built by analogy in space group C2/c."]}, "run_times": {"this_property": ["Our DFT code, r²SCAN single point with density of states (4 atoms, 10×10×10 k-mesh, 19×19×19 k-mesh for the density of states): 13 s on 16 vCPUs (AMD EPYC)."]}}